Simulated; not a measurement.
{"formula": "Ho(SeO3)F", "space_group": "P2_1/c", "property": "Bader charges", "method": {"name": "r²SCAN, with Bader's analysis of the density", "program": "our DFT code", "known_error": "In our tests on ten compounds of lanthanides with 4f in the core, our DFT code's charge on the lanthanide was 0.03 to 0.08 e higher than VASP's, and no other element's differed by more."}, "notes": ["Sites are numbered by element in the order of the structure's list, and are given only where an element's atoms differ by 0.05 e or more.", "A Bader charge is not an oxidation state: in a salt it's usually smaller, and in an alloy it also counts how the atoms share the space.", "Our own script averages the atoms' charges, and gives any maximum of the density on a bond between two like atoms of a non-metal or metalloid to those atoms.", "The remaining notes are on the crystal's structure and ground state.", "Ho is calculated as trivalent, with its 4f electrons held in the core, so their moment and levels are left out. Its PAW file is pslibrary's, regenerated with an added f projector that was set by agreement with VASP.", "The gap in r²SCAN is usually too narrow, but the 4f levels that are left out, above all Pr's and Tb's, can really lie inside a wide gap, and make the real one narrower still."], "caution": "The crystal's structure or ground state is in some doubt; see the notes after the results.", "structure": {"cell": {"a": 6.551, "b": 6.869, "c": 7.139, "beta": 98.76}, "sites": [["Ho", "4e", 0.1386, 0.141, 0.3241], ["Se", "4e", 0.353, 0.6183, 0.2898], ["O", "4e", 0.1755, 0.0322, 0.649], ["O", "4e", 0.178, 0.6943, 0.7803], ["O", "4e", 0.4854, 0.1849, 0.3606], ["F", "4e", 0.1649, 0.1169, 0.0247]], "relaxed_in": "r²SCAN", "starting_structure": "a calculated one from the Materials Project"}, "values": {"mean_charges_e": {"Ho": 2.32, "Se": 2.12, "O": -1.21, "F": -0.8}, "charges_of_unlike_sites_e": {"O1": -1.24, "O2": -1.22, "O3": -1.18}, "mean_basin_volumes_Å3": {"Ho": 12.6, "Se": 13.4, "O": 13.6, "F": 12.5}}, "ground_state": {"method": "r²SCAN", "program": "our DFT code", "energy_above_hull_meV_per_atom": 0, "magnetic_order_without_4f_moments": "none"}, "notes_on_the_results": {"notes": ["The remaining notes are on the crystal's structure and ground state.", "Learned potentials relaxed some other structures of this formula and put them higher, and DFT didn't calculate them, so one may still be lower."]}, "run_times": {"this_property": ["Our DFT code, r²SCAN single point with Bader charges (24 atoms, 126 k-points): 17 s on 16 vCPUs (AMD EPYC)."]}}